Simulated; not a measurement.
{"series": "Responses to fields and strains: HfO2 with 2 Sr on cation sites and 2 anion vacancies, in a cell of 32 formula units, stress-free", "what_changes": "the dopants' arrangement", "about": "These values are gathered from the members' own records, and the series may have further members that aren't given here. A pair of members is compared in the methods that have both. The methods disagree on it if two put it in opposite orders, each by more than any stated margin, and it's otherwise too close to tell if one is within that margin. Signs are counted likewise. A percentage is null where the mean size is within the margin. Agreement between methods doesn't show that they're right.", "quantities": [{"quantity": "the polar phase's mean static permittivity", "methods_and_checks": ["DFT, for one domain at 0 K, from structures that the learned potential PET-MAD proposed. Each functional has its own relaxations. Against measurements, the static permittivity of stress-free cells in r²SCAN+rVV10 had errors of −31 to +145% (8 values) in HfO2 and its alloys and −11 to +27% (6 values) in ZrO2 and its alloys."], "members": [{"member": "in quasi-random arrangement 1", "r²SCAN+rVV10": 21.2, "r²SCAN": 22.0, "PBEsol": 22.5, "LDA": 21.2, "HSE06": 21.3}, {"member": "in quasi-random arrangement 2", "note": "In every method the polar cell lies 26 to 37% of the way from the pure phase to the tetragonal phase, so its piezoelectric constants can be far from an undistorted one's.", "r²SCAN+rVV10": 28.9, "r²SCAN": 28.6, "PBEsol": 33.0, "LDA": 34.2, "HSE06": 29.0}, {"member": "in quasi-random arrangement 3", "r²SCAN+rVV10": 21.3, "r²SCAN": 22.1, "PBEsol": 22.6, "LDA": 21.3, "HSE06": 21.5}, {"member": "filling adjacent cation planes in turn, normal to the polar phase's b axis", "r²SCAN+rVV10": 21.3, "r²SCAN": 22.4, "PBEsol": 22.7, "LDA": 21.1, "HSE06": 21.9}, {"member": "filling adjacent cation planes in turn, normal to the polar phase's c axis", "r²SCAN+rVV10": 22.3, "r²SCAN": 22.9, "PBEsol": 23.6, "LDA": 22.6, "HSE06": 22.1}], "agreement": {"margin": 0.3, "all methods": {"on_each_member's_sign": {"agree": 5, "disagree": 0}, "on_each_pair's_order": {"agree": 6, "disagree": 0, "too_close_to_tell": 4}}, "r²SCAN against r²SCAN+rVV10": {"on_each_member's_sign": {"agree": 5, "disagree": 0}, "on_each_pair's_order": {"agree": 7, "disagree": 0, "too_close_to_tell": 3}, "mean_difference": 0.6, "mean_absolute_difference_as_percent_of_the_mean_size": 3.1, "mean_absolute_difference_in_changes_between_members_as_percent_of_their_mean_size": 18.3}, "PBEsol against r²SCAN+rVV10": {"on_each_member's_sign": {"agree": 5, "disagree": 0}, "on_each_pair's_order": {"agree": 7, "disagree": 0, "too_close_to_tell": 3}, "mean_difference": 1.88, "mean_absolute_difference_as_percent_of_the_mean_size": 8.2, "mean_absolute_difference_in_changes_between_members_as_percent_of_their_mean_size": 34.8}, "LDA against r²SCAN+rVV10": {"on_each_member's_sign": {"agree": 5, "disagree": 0}, "on_each_pair's_order": {"agree": 7, "disagree": 0, "too_close_to_tell": 3}, "mean_difference": 1.08, "mean_absolute_difference_as_percent_of_the_mean_size": 5.0, "mean_absolute_difference_in_changes_between_members_as_percent_of_their_mean_size": 68.9}, "HSE06 against r²SCAN+rVV10": {"on_each_member's_sign": {"agree": 5, "disagree": 0}, "on_each_pair's_order": {"agree": 6, "disagree": 0, "too_close_to_tell": 4}, "mean_difference": 0.16, "mean_absolute_difference_as_percent_of_the_mean_size": 1.0, "mean_absolute_difference_in_changes_between_members_as_percent_of_their_mean_size": 10.4}}}, {"quantity": "the polar phase's e33, in C/m²", "methods_and_checks": ["DFT, for one domain at 0 K, from structures that the learned potential PET-MAD proposed. Each functional has its own relaxations. Signs are for an axis along the polarisation, as counted from the fluorite structure. This quantity wasn't checked against measurements in HfO2 or ZrO2."], "members": [{"member": "in quasi-random arrangement 1", "r²SCAN": -1.26, "PBEsol": -1.3, "LDA": -1.47, "HSE06": -1.23}, {"member": "in quasi-random arrangement 2", "note": "In every method the polar cell lies 26 to 37% of the way from the pure phase to the tetragonal phase, so its piezoelectric constants can be far from an undistorted one's.", "r²SCAN": -1.04, "PBEsol": -1.04, "LDA": -0.98, "HSE06": -0.88}, {"member": "in quasi-random arrangement 3", "r²SCAN": -1.25, "PBEsol": -1.3, "LDA": -1.43, "HSE06": -1.29}, {"member": "filling adjacent cation planes in turn, normal to the polar phase's b axis", "r²SCAN": -1.31, "LDA": -1.15, "HSE06": -1.53}, {"member": "filling adjacent cation planes in turn, normal to the polar phase's c axis", "r²SCAN": -1.1, "LDA": -1.55, "HSE06": -1.0}]}, {"quantity": "the polar phase's d33 with its plane clamped, in pm/V", "methods_and_checks": ["DFT, for one domain at 0 K, from structures that the learned potential PET-MAD proposed. Each functional has its own relaxations. Signs are for an axis along the polarisation, as counted from the fluorite structure. This quantity wasn't checked against measurements in HfO2 or ZrO2."], "members": [{"member": "in quasi-random arrangement 1", "r²SCAN": -3.47, "PBEsol": -3.75, "LDA": -4.06, "HSE06": -3.34}, {"member": "in quasi-random arrangement 2", "note": "In every method the polar cell lies 26 to 37% of the way from the pure phase to the tetragonal phase, so its piezoelectric constants can be far from an undistorted one's.", "r²SCAN": -3.93, "PBEsol": -4.06, "LDA": -2.8, "HSE06": -3.13}, {"member": "in quasi-random arrangement 3", "r²SCAN": -3.51, "PBEsol": -3.81, "LDA": -4.03, "HSE06": -3.63}, {"member": "filling adjacent cation planes in turn, normal to the polar phase's b axis", "r²SCAN": -3.5, "PBEsol": -3.28, "LDA": -2.99, "HSE06": -4.21}, {"member": "filling adjacent cation planes in turn, normal to the polar phase's c axis", "r²SCAN": -2.98, "PBEsol": -3.42, "LDA": -4.35, "HSE06": -2.63}]}, {"quantity": "the tetragonal phase's mean static permittivity", "methods_and_checks": ["DFT, for one domain at 0 K, from structures that the learned potential PET-MAD proposed. Each functional has its own relaxations. Against measurements, the static permittivity of stress-free cells in r²SCAN+rVV10 had errors of −31 to +145% (8 values) in HfO2 and its alloys and −11 to +27% (6 values) in ZrO2 and its alloys."], "members": [{"member": "in quasi-random arrangement 1", "note": "In every method the tetragonal cell has distorted with the cell's own period, and only 27 to 40% of the Hf and Zr that could have eight bonds keep them. That can halve its permittivity. The tetragonal phase's ions don't respond linearly to fields of ±1 MV/cm in r²SCAN+rVV10, so its linear values may hold only for much smaller ones.", "r²SCAN+rVV10": 33.6, "r²SCAN": 29.9, "PBEsol": 32.4, "LDA": 35.3, "HSE06": 28.7}, {"member": "in quasi-random arrangement 2", "note": "In every method the tetragonal cell has distorted with the cell's own period, and only 40% of the Hf and Zr that could have eight bonds keep them. That can halve its permittivity.", "r²SCAN+rVV10": 25.8, "r²SCAN": 26.7, "PBEsol": 27.5, "LDA": 26.2, "HSE06": 25.9}, {"member": "in quasi-random arrangement 3", "note": "In every method the tetragonal cell has distorted with the cell's own period, and only 27 to 40% of the Hf and Zr that could have eight bonds keep them. That can halve its permittivity.", "r²SCAN+rVV10": 33.4, "r²SCAN": 29.9, "PBEsol": 32.3, "LDA": 35.0, "HSE06": 28.7}, {"member": "filling adjacent cation planes in turn, normal to the polar phase's b axis", "note": "In every method the tetragonal cell has distorted with the cell's own period, and only 44% of the Hf and Zr that could have eight bonds keep them. That can halve its permittivity.", "r²SCAN+rVV10": 29.3, "r²SCAN": 30.2, "PBEsol": 31.4, "LDA": 29.2, "HSE06": 29.1}, {"member": "filling adjacent cation planes in turn, normal to the polar phase's c axis", "note": "In every method the tetragonal cell has distorted with the cell's own period, and only 22 to 27% of the Hf and Zr that could have eight bonds keep them. That can halve its permittivity.", "r²SCAN+rVV10": 29.1, "r²SCAN": 30.2, "PBEsol": 31.2, "LDA": 27.5, "HSE06": 28.9}], "agreement": {"margin": 0.3, "all methods": {"on_each_member's_sign": {"agree": 5, "disagree": 0}, "on_each_pair's_order": {"agree": 4, "disagree": 2, "too_close_to_tell": 4}}, "r²SCAN against r²SCAN+rVV10": {"on_each_member's_sign": {"agree": 5, "disagree": 0}, "on_each_pair's_order": {"agree": 4, "disagree": 0, "too_close_to_tell": 6}, "mean_difference": -0.86, "mean_absolute_difference_as_percent_of_the_mean_size": 6.7, "mean_absolute_difference_in_changes_between_members_as_percent_of_their_mean_size": 70.4}, "PBEsol against r²SCAN+rVV10": {"on_each_member's_sign": {"agree": 5, "disagree": 0}, "on_each_pair's_order": {"agree": 8, "disagree": 0, "too_close_to_tell": 2}, "mean_difference": 0.72, "mean_absolute_difference_as_percent_of_the_mean_size": 5.4, "mean_absolute_difference_in_changes_between_members_as_percent_of_their_mean_size": 49.2}, "LDA against r²SCAN+rVV10": {"on_each_member's_sign": {"agree": 5, "disagree": 0}, "on_each_pair's_order": {"agree": 8, "disagree": 0, "too_close_to_tell": 2}, "mean_difference": 0.4, "mean_absolute_difference_as_percent_of_the_mean_size": 3.6, "mean_absolute_difference_in_changes_between_members_as_percent_of_their_mean_size": 41.7}, "HSE06 against r²SCAN+rVV10": {"on_each_member's_sign": {"agree": 5, "disagree": 0}, "on_each_pair's_order": {"agree": 4, "disagree": 2, "too_close_to_tell": 4}, "mean_difference": -1.98, "mean_absolute_difference_as_percent_of_the_mean_size": 6.7, "mean_absolute_difference_in_changes_between_members_as_percent_of_their_mean_size": 72.9}}}, {"quantity": "the monoclinic phase's mean static permittivity", "methods_and_checks": ["DFT, for one domain at 0 K, from structures that the learned potential PET-MAD proposed. Each functional has its own relaxations. Against measurements, the static permittivity of stress-free cells in r²SCAN+rVV10 had errors of −31 to +145% (8 values) in HfO2 and its alloys and −11 to +27% (6 values) in ZrO2 and its alloys."], "members": [{"member": "in quasi-random arrangement 1", "r²SCAN+rVV10": 17.6, "r²SCAN": 18.1, "PBEsol": 18.6, "LDA": 18.4, "HSE06": 17.5}, {"member": "in quasi-random arrangement 2", "r²SCAN+rVV10": 17.2, "r²SCAN": 17.7, "PBEsol": 18.2, "LDA": 17.4, "HSE06": 17.1}, {"member": "in quasi-random arrangement 3", "r²SCAN+rVV10": 17.5, "r²SCAN": 18.0, "PBEsol": 18.4, "LDA": 17.4, "HSE06": 17.3}, {"member": "filling adjacent cation planes in turn, normal to the polar phase's b axis", "r²SCAN+rVV10": 17.1, "r²SCAN": 17.4, "PBEsol": 18.0, "LDA": 17.3, "HSE06": 16.7}, {"member": "filling adjacent cation planes in turn, normal to the polar phase's c axis", "r²SCAN+rVV10": 17.1, "r²SCAN": 17.5, "PBEsol": 18.0, "LDA": 17.2, "HSE06": 16.8}], "agreement": {"margin": 0.2, "all methods": {"on_each_member's_sign": {"agree": 5, "disagree": 0}, "on_each_pair's_order": {"agree": 3, "disagree": 0, "too_close_to_tell": 7}}, "r²SCAN against r²SCAN+rVV10": {"on_each_member's_sign": {"agree": 5, "disagree": 0}, "on_each_pair's_order": {"agree": 6, "disagree": 0, "too_close_to_tell": 4}, "mean_difference": 0.44, "mean_absolute_difference_as_percent_of_the_mean_size": 2.5, "mean_absolute_difference_in_changes_between_members_as_percent_of_their_mean_size": 35.7}, "PBEsol against r²SCAN+rVV10": {"on_each_member's_sign": {"agree": 5, "disagree": 0}, "on_each_pair's_order": {"agree": 5, "disagree": 0, "too_close_to_tell": 5}, "mean_difference": 0.94, "mean_absolute_difference_as_percent_of_the_mean_size": 5.4, "mean_absolute_difference_in_changes_between_members_as_percent_of_their_mean_size": 21.4}, "LDA against r²SCAN+rVV10": {"on_each_member's_sign": {"agree": 5, "disagree": 0}, "on_each_pair's_order": {"agree": 3, "disagree": 0, "too_close_to_tell": 7}, "mean_difference": 0.24, "mean_absolute_difference_as_percent_of_the_mean_size": 1.6, "mean_absolute_difference_in_changes_between_members_as_percent_of_their_mean_size": 135.7}, "HSE06 against r²SCAN+rVV10": {"on_each_member's_sign": {"agree": 5, "disagree": 0}, "on_each_pair's_order": {"agree": 5, "disagree": 0, "too_close_to_tell": 5}, "mean_difference": -0.22, "mean_absolute_difference_as_percent_of_the_mean_size": 1.3, "mean_absolute_difference_in_changes_between_members_as_percent_of_their_mean_size": 57.1}}}]}